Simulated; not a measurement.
{"formula": "Ag2AsHSe4", "space_group": "P1", "property": "band gap", "method": {"name": "HSE06, without phonons or spin–orbit coupling, but for the values that name the coupling", "program": "dft", "known_error": "In our tests on 80 compounds of Cu or Ag, HSE06 missed the measured gap by 0.35 eV on average, and was usually too narrow."}, "notes": ["HSE06's band edges were sought on its k-mesh, at points where the ground state's bands lie at or near their edges, and where its own levels pointed to a narrower gap. So a place that symmetry doesn't fix is usually taken from those bands, and is only rough.", "Coordinates of k are in the reciprocal axes of the conventional cell."], "values": {"band_gap_eV": 1.39, "gap_type": "indirect", "valence_top_at": "near k = (−0.4, 0.41, 0.02)", "conduction_bottom_at": "Γ", "least_direct_gap_eV": 1.49, "least_direct_gap_at": "zone-boundary point k = (0.5, −0.5, 0)", "band_gap_with_spin_orbit_eV": 1.37}, "structure": {"cell": {"a": 5.835, "b": 5.991, "c": 6.68, "alpha": 114.75, "beta": 112.78, "gamma": 93.61}, "sites": [["Ag", "1a", 0, 0, 0], ["Ag", "1a", 0.1838, 0.8806, 0.58], ["As", "1a", 0.7534, 0.282, 0.5448], ["H", "1a", 0.5127, 0.4289, 0.1678], ["Se", "1a", 0.1454, 0.6012, 0.7913], ["Se", "1a", 0.399, 0.4199, 0.3287], ["Se", "1a", 0.6414, 0.207, 0.8148], ["Se", "1a", 0.7732, 0.9063, 0.2498]], "relaxed_in": "r²SCAN", "starting_structure": "a calculated one from the Alexandria database"}, "ground_state": {"method": "r²SCAN", "program": "dft", "energy_above_hull_meV_per_atom": 48, "band_gap_eV": 0.81, "magnetic_order": "none"}, "notes_on_the_results": {"notes": ["The gap with spin–orbit coupling is HSE06's, less the 0.02 eV that the coupling takes from the gap in r²SCAN on this structure."]}, "run_times": {"this_property": ["HSE06 single point with band energies (8 atoms, 100 k-points, bands at 8 k-points): 62 s on 16 vCPUs (Intel Xeon).", "r²SCAN+SOC single point with band energies (8 atoms, 100 k-points, with a search for the band edges over many further k-points): 65 s on 16 vCPUs (Intel Xeon).", "Together these used 34 vCPU-minutes.", "Of these, the runs added for a study of the band edges with spin–orbit coupling (methods run: r²SCAN+SOC) used 17 vCPU-minutes.", "A calculation may also rest on runs that weren't added for it."]}}